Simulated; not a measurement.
{"formula": "C10H16Cl4CuN2", "space_group": "P1", "property": "refractive index and optical absorption", "method": {"name": "r²SCAN+rVV10 by independent particles, moved to HSE06's gap, without excitons, local fields, phonons or spin–orbit coupling", "program": "dft", "known_error": "We have no test on magnets, and in our tests on 54 other crystals with direct gaps over 1.2 eV, it missed the refractive index measured below the gap by 3% on average."}, "notes": ["The onsets share the error of HSE06's gap. In our tests on 44 magnetic insulators of 3d metals, HSE06 missed the measured gap, mostly an edge of absorption, by 0.7 eV on average, and was usually too wide.", "Coordinates of k are in the reciprocal axes of the conventional cell.", "The remaining notes are on the crystal's structure and ground state.", "r²SCAN binds monovalent Cu in halides too weakly against divalent Cu and the metal, by 0.3 to 0.5 eV for each Cu atom in our tests against measurement. So it makes the real CuCl, CuBr and CuI unstable, and halides with less Cu too stable.", "Without a U, the gap in r²SCAN+rVV10 of a compound with moments on an open d shell can be several times too narrow.", "r²SCAN+rVV10 can choose the wrong magnetic order, or give one to a crystal that really has none."], "caution": "Some of these results are doubtful; see the notes after them.", "structure": {"cell": {"a": 7.734, "b": 7.812, "c": 11.859, "alpha": 87.02, "beta": 89.19, "gamma": 88.92}, "sites": [["N", "1a", 0, 0, 0], ["N", "1a", 0.1303, 0.4058, 0.315], ["N", "1a", 0.4078, 0.9414, 0.4788], ["N", "1a", 0.6194, 0.6087, 0.821], ["H", "1a", 0.0069, 0.4575, 0.3159], ["H", "1a", 0.0527, 0.8299, 0.8125], ["H", "1a", 0.068, 0.0193, 0.9245], ["H", "1a", 0.0416, 0.8592, 0.1529], ["H", "1a", 0.1037, 0.2334, 0.0478], ["H", "1a", 0.0899, 0.2938, 0.4747], ["H", "1a", 0.1126, 0.7546, 0.029], ["H", "1a", 0.1736, 0.9315, 0.3899], ["H", "1a", 0.1567, 0.8875, 0.5386], ["H", "1a", 0.1733, 0.5163, 0.156], ["H", "1a", 0.2511, 0.7314, 0.4508], ["H", "1a", 0.2329, 0.9274, 0.078], ["H", "1a", 0.3023, 0.1346, 0.5736], ["H", "1a", 0.4136, 0.8357, 0.6433], ["H", "1a", 0.4813, 0.4048, 0.1502], ["H", "1a", 0.4759, 0.9297, 0.4037], ["H", "1a", 0.5013, 0.5487, 0.8257], ["H", "1a", 0.5889, 0.2232, 0.3138], ["H", "1a", 0.5533, 0.7304, 0.5471], ["H", "1a", 0.5459, 0.7411, 0.9603], ["H", "1a", 0.5648, 0.2459, 0.6245], ["H", "1a", 0.5981, 0.1241, 0.9816], ["H", "1a", 0.6686, -0.0256, 0.6914], ["H", "1a", 0.6691, 0.2138, 0.4942], ["H", "1a", 0.6977, 0.4769, 0.6816], ["H", "1a", 0.7034, 0.1225, 0.8494], ["H", "1a", 0.7683, 0.9459, 0.5587], ["H", "1a", 0.7766, 0.3626, 0.0154], ["H", "1a", 0.7668, 0.9029, 0.0617], ["H", "1a", 0.9086, 0.3179, 0.8973], ["H", "1a", 0.9895, 0.6127, 0.6756], ["H", "1a", 0.9307, 0.1498, 0.1357], ["Cu", "1a", 0.2245, 0.2897, 0.7749], ["Cu", "1a", 0.7454, 0.7534, 0.2968], ["C", "1a", 0.1043, 0.8758, 0.0704], ["C", "1a", 0.1824, 0.3103, 0.4056], ["C", "1a", 0.2316, 0.4395, 0.2242], ["C", "1a", 0.2348, 0.8678, 0.463], ["C", "1a", 0.3482, 0.2406, 0.4075], ["C", "1a", 0.3985, 0.3752, 0.2224], ["C", "1a", 0.4021, 0.1284, 0.5077], ["C", "1a", 0.4576, 0.2751, 0.3147], ["C", "1a", 0.5064, 0.8542, 0.574], ["C", "1a", 0.5804, 0.1571, 0.5572], ["C", "1a", 0.647, -0.0213, 0.6008], ["C", "1a", 0.6487, 0.722, 0.8991], ["C", "1a", 0.7356, 0.5691, 0.741], ["C", "1a", 0.7245, 0.1175, 0.9402], ["C", "1a", 0.8034, 0.8088, 0.8978], ["C", "1a", 0.8177, 0.9481, 0.9791], ["C", "1a", 0.8448, 0.2611, -0.0274], ["C", "1a", 0.8941, 0.6467, 0.7386], ["C", "1a", 0.9282, 0.7678, 0.8169], ["C", "1a", 0.9781, 0.1728, 0.0492], ["Cl", "1a", 0.2931, 0.439, 0.9271], ["Cl", "1a", 0.321, 0.0263, 0.8361], ["Cl", "1a", 0.3048, 0.4928, 0.6474], ["Cl", "1a", 0.4934, 0.8485, 0.2211], ["Cl", "1a", 0.8089, 0.556, 0.1715], ["Cl", "1a", 0.8392, 0.6005, 0.4492], ["Cl", "1a", 0.8468, 0.0118, 0.333], ["Cl", "1a", 0.9951, 0.1945, 0.6861]], "relaxed_in": "r²SCAN+rVV10", "starting_structure": "a measured one from the Crystallography Open Database"}, "values": {"refractive_index_at_long_wavelengths": 1.68, "electronic_permittivity": 2.84, "refractive_index_at_589_nm": 1.72, "refractive_index_at_589_nm_by_polarisation": {"at 43° from a": 1.71, "at 41° from b": 1.71, "at 20° from c": 1.73}, "birefringence_at_long_wavelengths": 0.025, "birefringence_at_589_nm": 0.028, "abbe_number": 23, "onset_of_direct_absorption_at_1_per_μm_eV": 3.08, "onset_above_band_gap_eV": 0.18, "onset_of_direct_absorption_at_10_per_μm_eV": 3.95, "direct_absorption_at_589_nm_per_μm": 0, "efficiency_of_an_ideal_solar_cell_0.5_μm_thick_by_direct_absorption_percent": 2.4}, "ground_state": {"method": "r²SCAN+rVV10", "program": "dft", "energy_above_hull_meV_per_atom": 141, "magnetic_order": "ferromagnetic", "kind_of_order_is_decided_in_this_method": false}, "notes_on_the_results": {"notes": ["Every transition is moved up by 1.79 eV, which makes the least direct gap 3.05 eV, as in HSE06. The band gap in HSE06 is 2.90 eV, and without a phonon or the flip of a spin nothing is absorbed between the two.", "The transition across r²SCAN+rVV10's least direct gap, at the zone-boundary point k = (0, 0, 0.5), is forbidden or nearly so: its Kane energy 2|p|²/m is under 0.01 eV. The first transition at that point whose mean Kane energy is 1 eV or more lies 2.56 eV higher.", "Some polarisation reaches 1 per μm at 3.07 eV, and each has done so by 3.41 eV. But they don't all reach it at once until 3.98 eV.", "Up to 10 eV, the mean ε₂, smoothed by 0.1 eV, has 7 peaks, of which the lowest in energy and the most prominent are 0.33 at 3.2 eV, 1.9 at 5.6 eV, 1.5 at 6.5 eV and 2.0 at 7.3 eV.", "Sunlight (AM1.5G) offers 2.4 mA/cm² above the band gap of 2.90 eV, of which a film 500 nm thick on a mirror, with no reflection at its front, absorbs 1.0 by direct transitions. With only the radiative loss of a perfect absorber with that gap, a film's efficiency would be 2.4%. That is as uncertain as the absorption near the edge.", "The shift exceeds the gap that it corrects, so the strength of the absorption near the edge is uncertain. Where that absorption is strong, the index is uncertain too, even at long wavelengths. In a magnet one shift for all transitions is crude, and those within an ion's own shell, which colour many such crystals, are missing.", "The remaining notes are on the crystal's structure and ground state.", "The crystal's relaxation moved far from the starting structure.", "Its volume ends 7% smaller than in the measured structure from which it began. The calculation leaves out thermal and zero-point expansion.", "The magnetic order is undecided, since the lowest states are too close to rank with confidence. The spins lie 7.5 Å or more apart and hardly couple, so they would be paramagnetic at all but the lowest temperatures."]}, "run_times": {"this_property": ["HSE06 single point with band energies (66 atoms, 12 k-points, bands at 8 k-points, spin-polarised): 4.5 min on 32 vCPUs (Intel Xeon).", "r²SCAN+rVV10 single point with independent-particle optics (66 atoms, 60 k-points, 281 bands, k·p interpolation between the k-points, spin-polarised): 11 min on 16 vCPUs (Intel Xeon).", "r²SCAN+rVV10 single point with independent-particle optics (66 atoms, 60 k-points, 1 k-point for the optics, 80 empty bands, spin-polarised): 6.6 min on 16 vCPUs (Intel Xeon).", "Together these used 7.2 vCPU-hours."]}}